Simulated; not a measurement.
{"formula": "La2Pd2Au", "space_group": "P4/mbm", "property": "Mössbauer parameters", "of": {"nucleus": "197Au"}, "method": {"name": "r²SCAN", "program": "dft", "known_error": "Those of linear gold(I) were 11 to 38% too small, and those of square-planar gold(III) up to 1.9 mm/s off, most of all where the measured one is near zero."}, "notes": ["Spin–orbit coupling is left out, which can move the gradients at and beside Au. In our tests it moved some heavy elements' by next to nothing, and Bi's in Bi₂Se₃ by over half.", "The line was fitted to shifts from −1.47 to +2.45 mm/s, so one outside that range may be further off."], "caution": "The crystal's structure or ground state is in some doubt; see the notes after the results.", "values": {"sites": {"Au": {"isomer_shift_mm_per_s": null, "quadrupole_splitting_mm_per_s": 2.1, "Vzz_1e21_V_per_m2": 19.8, "asymmetry": 0, "Vzz_axis": "along c"}}}, "structure": {"cell": {"a": 7.776, "c": 3.923}, "sites": [["La", "4g", 0.1793, 0.6793, 0], ["Pd", "4h", 0.3734, 0.8734, 0.5], ["Au", "2b", 0, 0, 0.5]], "relaxed_in": "r²SCAN", "starting_structure": "a calculated one from the Alexandria database"}, "ground_state": {"method": "r²SCAN", "program": "dft", "energy_above_hull_meV_per_atom": 15, "magnetic_order": "none"}, "notes_on_the_results": {"notes": ["The parameters are for atoms at rest. Velocities are for the γ ray of 77.3 keV. The splitting has the sign of eQVzz, for the ground level's tabulated quadrupole moment Q of +547 mb (Stone, IAEA, INDC(NDS)-0833, 2021).", "At Au the isomer shift comes out as +4.65 mm/s.", "By Löwdin's projections in the DFT code, Au's d orbitals hold 9.68 electrons, and dxy + dx²−y² − (dxz + dyz)/2 − dz² is −0.02, with z along the axis of Vzz. These counts move charge from anions to cations, so they compare only between sites with like neighbours, and to about 0.03 electron. A positive imbalance makes Vzz more positive, but uneven p orbitals, which aren't counted, often outweigh it.", "The isomer shift is against a source in Pt, from the density at the nucleus by a straight line that is fitted to the measured shifts of 12 sites. It misses those by nearly a fifth of their range, so the shift isn't given as a value.", "The remaining notes are on the crystal's structure and ground state.", "Another structure of this formula, one built by analogy with a form of La₂Ni₂Au, in space group Cmmm, lies 11 meV per atom below the crystal."]}, "run_times": {"this_property": ["r²SCAN single point with electric field gradients (10 atoms, 1,664 k-points): 1.7 min on 4 vCPUs (Intel Xeon).", "r²SCAN single point with electric field gradients on a coarser k-mesh as a check (10 atoms, 784 k-points): 39 s on 4 vCPUs (Intel Xeon).", "r²SCAN single point (10 atoms, 400 k-points): 48 s on 4 vCPUs (Intel Xeon).", "Together these used 13 vCPU-minutes."]}}